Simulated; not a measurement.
{"formula": "Ag2NiTi2Se6", "space_group": "P-31m", "property": "orbital make-up of the electronic states", "method": {"name": "r²SCAN, with Löwdin's projections of the states", "program": "our DFT code", "known_error": "In our tests on 61 crystals, our DFT code and VASP agreed within 0.05 eV on a centre and 1 point on a share nine times in ten, but another choice of orbitals often changes a share by 10 to 60% of itself, and typically moves a centre by 0.1 eV, or by 0.3 for an early metal's d and 0.7 for a metal's p."}, "notes": ["Our DFT code projects the states on free atoms' orbitals, made orthogonal by Löwdin's method, and our own script averages over energy, so counts and shares are approximate.", "A shell's centre is the mean energy of the middle 80% of its filled states, over all its element's atoms, and its marks are the means around their 10% and 90% points. Its count includes its share of the bonds, so a formally empty shell has one too.", "Energies are from the valence-band top, and states are counted down to −12 eV, or −17 for Ti 3d and Se 4p. A shell may have gaps between its marks, so its centre is a mean and needn't be a level. Weight in a distant band can pull a mark far out, and the centre too.", "The shares of the highest filled and the lowest empty state are means over any states that are degenerate with them. Those within 0.3 eV can differ, since a flatter band nearby can outweigh that state.", "The rest of the states lies in shells that aren't named, such as most elements' outer s, or in no orbital, as between the atoms. Most metals' empty p shells aren't projected on, so their neighbours' counts and shares take in part of that weight.", "These states are calculated without spin–orbit coupling, which would split Se 4p.", "The remaining notes are on the crystal's structure and ground state.", "r²SCAN's large moments can open a gap in a chalcogenide or pnictide of Fe, Co or Ni that is really a metal, as FeSe is, though a real gap may also be over twice as wide.", "r²SCAN can choose the wrong magnetic order, or give one to a crystal that really has none."], "values": {"filled_shells": {"Ag 4d": {"electrons_per_atom": 9.8, "centre_eV": -3.99, "lower_mark_eV": -5.0, "upper_mark_eV": -2.3}, "Ni 3d": {"electrons_per_atom": 8.5, "centre_eV": -2.58, "lower_mark_eV": -4.5, "upper_mark_eV": -1.2}, "Ti 3d": {"electrons_per_atom": 2.6, "centre_eV": -2.99, "lower_mark_eV": null, "upper_mark_eV": -1.0}, "Se 4p": {"electrons_per_atom": 4.7, "centre_eV": -3.26, "lower_mark_eV": -5.4, "upper_mark_eV": -0.9}}, "shares_within_0.3_eV_of_the_valence_band_top_percent": {"Se 4p": 70, "Ni 3d": 10, "Ti 3d": 9, "Ag 4d": 7, "the rest": 4}, "shares_within_0.3_eV_of_the_conduction_band_bottom_percent": {"Ti 3d": 74, "Se 4p": 12, "Ni 3d": 7, "Ag 4d": 1, "the rest": 5}, "shares_of_the_highest_filled_state_percent": {"Se 4p": 89, "Ag 4d": 9, "Ti 3d": 1, "the rest": 1}, "shares_of_the_lowest_empty_state_percent": {"Ti 3d": 80, "Se 4p": 9, "Ni 3d": 1, "Ag 4d": 1, "the rest": 9}}, "structure": {"cell": {"a": 6.362, "c": 6.576}, "sites": [["Ag", "2c", "1/3", "2/3", 0], ["Ni", "1b", 0, 0, 0.5], ["Ti", "2d", "1/3", "2/3", 0.5], ["Se", "6k", 0.3259, 0, 0.2807]], "relaxed_in": "r²SCAN", "starting_structure": "a calculated one from the Alexandria database"}, "ground_state": {"method": "r²SCAN", "program": "our DFT code", "energy_above_hull_meV_per_atom": 52, "magnetic_order": "antiferromagnetic"}, "notes_on_the_results": {"notes": ["Part of Ti 3d lies far down, among the s bands, which pull its lower mark down to −7.2 eV, so that isn't given as a value."]}, "run_times": {"this_property": ["Our DFT code, r²SCAN single point with density of states (22 atoms, 108 k-points, 500-point k-mesh for the density of states, spin-polarised): 51 s on 16 vCPUs (AMD EPYC)."]}}